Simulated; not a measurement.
{"formula": "ScIn2NpO8", "space_group": "Cmmm", "property": "refractive index and optical absorption", "method": {"name": "r²SCAN with spin–orbit coupling, by independent particles, with the shift that would give HSE06's gap without the coupling, and without excitons, local fields or phonons", "program": "dft", "known_error": "In our tests it missed 15 measured gaps of compounds of Tl, Pb or Bi by 0.4 eV on average, mostly too low, and eight refractive indices were 4% too high."}, "notes": ["Each transition is smeared by 0.1 eV, which limits how well an onset is placed.", "The remaining notes are on the crystal's structure and ground state.", "Where empty 5f levels set the gap, that in r²SCAN can be far narrower than a hybrid functional's, and we haven't tested it against measurement.", "With spin–orbit coupling a gap in r²SCAN is usually too narrow, so it needn't be nearer the real one than the gap without."], "caution": "Some of these results are doubtful; see the notes after them.", "structure": {"cell": {"a": 6.836, "b": 7.04, "c": 6.559}, "sites": [["Sc", "2a", 0, 0, 0], ["In", "4l", 0, 0.5, 0.2394], ["Np", "2d", 0, 0, 0.5], ["O", "4g", 0.2968, 0, 0], ["O", "4h", 0.3004, 0, 0.5], ["O", "8n", 0, 0.1821, 0.2669]], "relaxed_in": "r²SCAN", "starting_structure": "a calculated one from the Alexandria database"}, "values": {"refractive_index_at_long_wavelengths": 2.19, "electronic_permittivity": 4.78, "refractive_index_at_589_nm": 2.35, "refractive_index_at_589_nm_by_polarisation": {"along a": 2.39, "along b": 2.23, "along c": 2.43}, "birefringence_at_long_wavelengths": 0.176, "birefringence_at_589_nm": 0.205, "abbe_number": null, "onset_of_direct_absorption_at_1_per_μm_eV": 2.27, "onset_above_band_gap_eV": 0.14, "onset_of_direct_absorption_at_10_per_μm_eV": 3.5, "direct_absorption_at_589_nm_per_μm": 0, "efficiency_of_an_ideal_solar_cell_0.5_μm_thick_by_direct_absorption_percent": 16.5}, "ground_state": {"method": "r²SCAN", "program": "dft", "energy_above_hull_meV_per_atom": 70, "magnetic_order": "none"}, "notes_on_the_results": {"notes": ["Every transition is moved up by 1.57 eV, which without the coupling would make the least direct gap 2.31 eV, as in HSE06. The coupling narrows r²SCAN's least direct gap by 0.17 eV, to 0.56 eV, which the shift makes 2.13 eV. It narrows r²SCAN's band gap by 0.11 eV, and the same change turns the 2.24 eV in HSE06 into 2.13 eV.", "Some polarisation reaches 1 per μm at 2.21 eV, and at 2.31 eV all of them do, a spread of 0.10 eV. By axis, it is first reached at 2.21 eV along a, 2.31 eV along b and 2.31 eV along c.", "Up to 9 eV, the mean ε₂, smoothed by 0.1 eV, has peaks of 0.84 at 2.6 eV, 3.2 at 4.6 eV, 3.3 at 6.4 eV and 5.3 at 7.6 eV.", "The mean index rises by 0.0633 from 656 to 486 nm, for an Abbe number of 21.3, which doesn't count, since the crystal absorbs at or near those wavelengths.", "Sunlight (AM1.5G) offers 12.0 mA/cm² above the band gap of 2.13 eV, of which a film 500 nm thick on a mirror, with no reflection at its front, absorbs 9.9. With only the radiative loss of a perfect absorber with that gap, a film's efficiency would be 16.5%. That is as uncertain as the absorption near the edge.", "Without the coupling, by the same functional and shift, absorption would reach 1 per μm at 2.49 eV, which is 0.25 eV above its band gap of 2.24 eV; the index at 589 nm would be 2.30; a film's efficiency would be 10.9%.", "With an empty 5f shell, the real absorption can begin far under HSE06's gap. UO₃'s begins about 1 eV under it (Wei et al., Chem. Sci. 16, 6744, 2025), and uranyl salts absorb from 2.5 eV (Skrodzki et al., Sci. Rep. 8, 11629, 2018), though our HSE06 gives UO₂F₂ a gap of 5.0 eV. The shift exceeds the unshifted direct gap with the coupling, so the strength of the absorption near the edge is uncertain. r²SCAN misplaces the f levels of Np, so the transitions from or to them are unreliable.", "HSE06's own gap with the coupling is 2.00 eV, where this spectrum takes 2.13."]}, "run_times": {"this_property": ["HSE06 single point with band energies (12 atoms, 108 k-points, bands at 7 k-points): 2.5 min on 16 vCPUs (Intel Xeon).", "r²SCAN+SOC single point with band energies (12 atoms, 96 k-points, with a search for the band edges over many further k-points): 1.7 min on 16 vCPUs (Intel Xeon).", "r²SCAN+SOC ground state and band symmetries (12 atoms, 144 k-points): 54 s on 16 vCPUs (Intel Xeon).", "r²SCAN+SOC single point with independent-particle optics (12 atoms, 216 k-points, 5,832-point k-mesh for the optics, 106 empty bands): 36 min on 32 vCPUs (Intel Xeon).", "r²SCAN single point with independent-particle optics (12 atoms, 216 k-points, 5,832-point k-mesh for the optics, 53 empty bands): 4.6 min on 16 vCPUs (Intel Xeon).", "r²SCAN single point with independent-particle optics (12 atoms, 200 k-points, 53 empty bands, k·p interpolation between the k-points): 7.6 min on 4 vCPUs (Intel Xeon).", "Together these used 23 vCPU-hours."]}}